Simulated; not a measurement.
{"formula": "Sc2MnFe3", "space_group": "P6_3/mmc", "property": "electric field gradients and quadrupole couplings", "method": {"name": "r²SCAN", "program": "dft", "known_error": "In our tests on 74 crystals, none a known magnet or with a U, 83 quadrupole couplings lay typically 10% from the measured ones, but small ones can be far off, and in four salts with nearly degenerate d orbitals Fe's Mössbauer splittings were mostly 1.6 to 3 times too large."}, "notes": ["The gradients are for atoms at rest. Vzz is the tensor's principal value of largest size. A coupling is the size of eQVzz/h, for the isotope's tabulated quadrupole moment Q (Stone, IAEA, INDC(NDS)-0833, 2021).", "The remaining notes are on the crystal's structure and ground state.", "r²SCAN puts the magnetic metals Cr, Fe and Co too low in energy beside many of their compounds, so one that has been made can seem unstable, most of all where that element is among its competing phases.", "r²SCAN can give a metal moments that are too large, or that the real one lacks, and can choose the wrong order."], "caution": "Some of these results are doubtful; see the notes after them.", "values": {"sites": {"Sc": {"Vzz_1e21_V_per_m2": 0.44, "asymmetry": 0.0, "Vzz_axis": "along c (towards a neighbouring Sc)", "isotope": "45Sc", "quadrupole_coupling_size_MHz": 2.33, "highest_NQR_line_MHz": 0.499}, "Mn": {"Vzz_1e21_V_per_m2": -3.16, "asymmetry": 0.0, "isotope": "55Mn", "quadrupole_coupling_size_MHz": 25.2, "highest_NQR_line_MHz": 7.56}, "Fe": {"Vzz_1e21_V_per_m2": -5.02, "asymmetry": 0.59}}}, "structure": {"cell": {"a": 5.029, "c": 8.191}, "sites": [["Sc", "4f", "1/3", "2/3", 0.0655], ["Mn", "2a", 0, 0, 0], ["Fe", "6h", 0.8283, 0.6566, 0.25]], "relaxed_in": "r²SCAN", "starting_structure": "a calculated one from the Alexandria database"}, "ground_state": {"method": "r²SCAN", "program": "dft", "energy_above_hull_meV_per_atom": 73, "magnetic_order": "antiferromagnetic"}, "notes_on_the_results": {"notes": ["At Mn and Fe, a coarser mesh of k-points may change the gradient by up to a quarter, or by 0.04 × 10²¹ V/m² where it is small.", "The gradients are those of the magnetic state, whose order, uneven filling of the orbitals or slight distortion can give a site a gradient or an asymmetry that the structure's symmetry forbids. Where it makes a site's atoms differ, the largest is given. Vzz runs from −0.36 to +0.44 at Sc. An NQR line leaves out the hyperfine field of that order, which would split it.", "The remaining notes are on the crystal's structure and ground state.", "In its magnetic order, a distortion shifts atoms by up to 0.03 Å, which is averaged out in the structure that is given."]}, "run_times": {"this_property": ["r²SCAN single point with electric field gradients, 2 runs (12 atoms, spin-polarised): 55 s (1,352 k-points) and 58 s (600 k-points) on 16 vCPUs."]}}